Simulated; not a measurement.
{"formula": "Rb2WCl6", "space_group": "C2/m", "property": "lattice thermal conductivity", "of": {"temperature_K": 600}, "method": {"name": "the phonons' Boltzmann equation with three-phonon, four-phonon and isotope scattering but none by spins, and wave-like tunnelling between branches, on forces from r²SCAN+U+rVV10", "program": "The DFT code, phono3py 4.13 and FourPhonon 1.3, with our own scripts for the force constants", "known_error": "Our test against measurement left out runs that failed such a check."}, "notes": ["The forces are those of the antiferromagnetic state that was calculated, at 0 K. Heat that the spins carry is left out, and so is their scattering of phonons. That scattering would lower the lattice's part, above all where the spins are disordered. In our test at 300 K, MnF₂, MnO and MnTe, and NiO and Fe₂O₃ with a U, came out at 0.7 to 1.4 times their measured conductivities, but Cr₂O₃ at 3.4 times.", "An element's sites are numbered in the order in which the structure lists them.", "Wavevectors q are in the reciprocal axes of the conventional cell.", "The values leave out spin–orbit coupling.", "The remaining notes are on the crystal's structure and ground state.", "The magnetic orders were compared without spin–orbit coupling, which is strong on W, and can change which is lowest.", "r²SCAN+U+rVV10 can choose the wrong magnetic order, or give one to a crystal that really has none.", "With a U, an order of the d orbitals can distort a crystal far more than it really does."], "caution": "Some of these results are doubtful; see the notes after them.", "values": {"conductivity_W_per_m_K": null}, "structure": {"cell": {"a": 12.179, "b": 6.978, "c": 6.996, "beta": 124.64}, "sites": [["Rb", "4i", 0.2501, 0, 0.7505], ["W", "2a", 0, 0, 0], ["Cl", "4i", 0.2401, 0, 0.2405], ["Cl", "8j", 0.0001, 0.242, 0.2423]], "relaxed_in": "r²SCAN+U+rVV10 (U = 3 eV on W)", "starting_structure": "a measured one from the Crystallography Open Database"}, "ground_state": {"method": "r²SCAN+U+rVV10", "program": "dft", "energy_above_hull_meV_per_atom": 0, "magnetic_order": "antiferromagnetic"}, "notes_on_the_results": {"notes": ["Those differ slightly, which adds to the error of any difference between the runs, and can by itself fail a check.", "The conductivity isn't settled, since the fitted force constants miss the harmonic forces by 6.0%, where the limit is 5%. That is a failure of the fit, which in a magnet or a metal can come of the electrons changing their state as the atoms move.", "In displacements as large as thermal motion's at 600 K the cubic forces are 32.7% of the harmonic ones, and we trust force constants of the lattice at rest only up to 30%. Its phonons' widths are on average 15.9% of their frequencies, counting none as over 100%, where we trust this perturbation theory only up to 8%. Without four-phonon scattering, whose calculated rates are unsure once they are so high, the mean width would be 9.3%. The solution itself came to 0.38 W/(m K), as a mean over directions. That and the figures below may be far off, and count as no values. In our tests, crystals that were too anharmonic mostly came out at 0.4 to 0.9 times their measured conductivities, but CuI at 4 times. The force constants were fitted to the forces in 78 randomly displaced supercells, with Born charges found by perturbation theory with PBEsol+U, on the crystal as relaxed in that, with a U of 6.2 eV on W.", "By direction, the solution came to 0.39 W/(m K) along a, 0.39 along b and 0.38 along c, and its principal values are 0.35, 0.39 and 0.39. The lowest lies 21° from the normal to a and b.", "The heat capacity is 1.50 MJ/(m³ K). In displacements as large as classical thermal motion's, the cubic forces are 33% of the harmonic ones. The strongest bonds set that figure, which says little of a loosely held atom. Over all the modes, most of which carry little heat, the phonons' widths are on average 15.9% of their frequencies, and would be 9.3% without four-phonon scattering. Four-phonon collisions make 27% of the scattering of those that carry the heat.", "Half of the heat is carried by phonons below 31 cm⁻¹, and nine tenths below 161, in a spectrum that reaches 344 and whose widest gap runs from 174 to 233. Half is carried by free paths of over 2.8 nm, in modes that hold 1.7% of the heat capacity. Half is carried by phonons that are faster than 1.6 km/s, and half by those that live longer than 1.6 ps. These medians follow whichever modes still carry the heat, so more scattering can raise them.", "By frequency, in steps of 50 cm⁻¹ from zero, the shares of the heat are 78, 11, 1, 2, 1 and 4%, with 4% above 300. By branch, counted from the lowest at each wavevector, the first 6 carry 26, 24, 28, 1, 2 and 1%, and the other 21 together 17%.", "These are the 8 modes with the largest shares of the heat on this mesh of 1,210 wavevectors, each with its number of equivalent wavevectors, its frequency, speed and lifetime, and their joint share: branch 3 at q = (1/5, 0, −1/11), ×2, 17 cm⁻¹, 3.0 km/s, 6.4 ps, 1.7%; branch 3 at q = (1/5, 1/11, −1/11), ×4, 20 cm⁻¹, 2.8 km/s, 4.3 ps, 1.5%; branch 3 at q = (0, 1/11, 0), ×2, 13 cm⁻¹, 2.9 km/s, 8.0 ps, 1.4%; branch 3 at q = (1/5, 0, 0), ×2, 17 cm⁻¹, 2.5 km/s, 8.4 ps, 1.4%; branch 3 at q = (0, 0, 1/11), ×2, 15 cm⁻¹, 2.9 km/s, 6.2 ps, 1.4%; branch 3 at q = (0, 1/11, 1/11), ×4, 18 cm⁻¹, 2.7 km/s, 4.1 ps, 1.3%; branch 3 at q = (1/5, 1/11, −2/11), ×4, 26 cm⁻¹, 2.7 km/s, 3.9 ps, 1.1%; branch 3 at q = (1/5, 1/11, 0), ×4, 23 cm⁻¹, 2.9 km/s, 2.9 ps, 1.0%. The modes nearest Γ also stand for the longer waves that the mesh misses, so their shares, and those of the lowest frequencies, depend on the mesh. The four-phonon rates are sampled at random, so the lifetime and share of a mode that is scattered mostly that way can be far off.", "It would be 26% higher without four-phonon scattering, the same with one isotope of each element, and 1% lower by relaxation times, which treat every collision as resisting the flow. Tunnelling between modes gives 46% of it, or 0.17 W/(m K), which is left out of the shares of the heat above. Our own correction for the longest sound waves, which phono3py's mesh samples poorly, gives 5% of the conductivity. In grains of 100 nm, whose walls scatter every phonon, it is 0.37 W/(m K), or 97% as much. That includes 0.18 W/(m K) of tunnelling, which was calculated again with the walls' scattering added to the modes' widths. Of the heat in those grains, tunnelling aside, half is carried below 32 cm⁻¹ and nine tenths below 164, and the lowest three branches carry 77%. Tunnelling isn't calculated again for the mean values without four-phonon scattering and with one isotope of each element, but is held at 0.17 W/(m K).", "By the fitted force constants, the lowest optical mode at Γ is 45 cm⁻¹, with 97% of its kinetic energy on Cl (94% on Cl2); and the lowest mode of the waves that double the cell, at q = (0, 0, 1/2), is 26 cm⁻¹, moving the atoms mostly along b, with 40% of its kinetic energy on W, 37% on Cl (26% on Cl2 and 11% on Cl1) and 24% on Rb. Under 40 cm⁻¹ the fit can be off by tens of cm⁻¹, and can hide a weak instability. A mode can be low because its atoms are heavy, so these shares needn't show which atom is held most loosely.", "At 600 K its phonons are strongly damped. Heat then also shifts their frequencies, which is left out, and can change the value by a third or more.", "A separate calculation of its harmonic spectrum, by frozen waves, found no imaginary mode at its own wavevectors.", "The remaining notes are on the crystal's structure and ground state.", "The crystal's structure is within 0.1 Å of space group Fm-3m.", "The crystal's relaxation began in space group Fm-3m with 9 atoms in the primitive cell, and didn't keep that symmetry.", "The spins lie 7.0 Å or more apart and hardly couple, so they would be paramagnetic at all but the lowest temperatures.", "The gap in r²SCAN+U+rVV10 may be too narrow, but a U on Mo or W can also open a gap in a crystal that is really a metal."]}, "run_times": {"this_property": ["Drawing of randomly displaced supercells: 2 s on 4 vCPUs (Intel Xeon).", "r²SCAN+U+rVV10 single point, 77 runs (spin-polarised): from 62 s (54 atoms, 6 k-points) to 9.6 min (90 atoms, 6 k-points) on 16 vCPUs (AMD EPYC), summing to 4.9 h.", "r²SCAN+U+rVV10 single point, with its SCF unconverged, 4 runs (spin-polarised): from 14 min (54 atoms, 2×2×2 k-mesh) to 1.9 h (90 atoms, 12 k-points) on 16 vCPUs (AMD EPYC), summing to 2.7 h.", "r²SCAN+U+rVV10 single point, 2 runs (spin-polarised): 35 min (54 atoms, 2×2×2 k-mesh) and 83 min (90 atoms, 12 k-points) on 32 vCPUs (Intel Xeon).", "r²SCAN+U+rVV10 single point, 3 runs (spin-polarised): from 31 min (54 atoms, 6 k-points) to 67 min (72 atoms, 4 k-points) on 16 vCPUs (AMD EPYC), summing to 2.7 h.", "PBEsol+U single point, 4 runs (18 atoms, spin-polarised): from 9 s (12 k-points, light settings) to 19 s (24 k-points) on 4 vCPUs (AMD EPYC), summing to 60 s.", "PBEsol+U search for the lowest filling of the orbitals, 2 runs (18 atoms, 8 k-points, spin-polarised, light settings): 25 s to 2.5 min each on 4 vCPUs (AMD EPYC).", "PBEsol+U relaxation, 2 runs (18 atoms, spin-polarised): 28 s (72 k-points, 2 steps) and 29 s (24 k-points, 13 steps) on 16 vCPUs (AMD EPYC).", "PBEsol+U single point with band energies, 2 runs (18 atoms, 72 k-points, spin-polarised): 18 s (bands at 41 k-points) and 23 s (bands at 63 k-points) on 16 vCPUs (AMD EPYC).", "PBEsol+U DFPT permittivity and Born charges with their ground state (18 atoms, 36 k-points, further k-points of its own for the field's response, spin-polarised): 1.8 min on 16 vCPUs (AMD EPYC).", "phono3py and FourPhonon, phonon Boltzmann transport with three-phonon scattering and randomly sampled four-phonon processes, after a fit of force constants to given forces (9 atoms, 1,210 three-phonon q-points): 5.3 min on 16 vCPUs (AMD EPYC).", "Together these used 230 vCPU-hours."]}}